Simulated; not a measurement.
{"formula": "CoRu", "space_group": "Pmma", "property": "dilute substitutional solute", "of": {"solute": "Y"}, "method": {"name": "r²SCAN supercell, relaxed in a fixed cell and corrected for its strain", "program": "dft", "known_error": "In pure non-magnetic metals, plain r²SCAN missed 22 measured heats of solution by 0.13 eV on average and up to 0.5, 32 changes of volume by 0.6 Å³ and up to 3.8, with transition metals' the worst, and 18 bindings with a vacancy by 0.07 eV and up to 0.2, and all three heats at saturation were 0.3 to 0.7 eV too high; no compound was checked; no magnet was checked in this functional."}, "notes": ["One atom of Y took the place of one of Ru or Co in an antiferromagnetic supercell of 64 atoms that repeats every 9.8 Å, and the atoms were relaxed in the fixed cell. Each of two unlike sites was calculated.", "No site between the atoms was calculated. Each relaxation kept its starting symmetry, so a lower form with less would have been missed. Zero-point motion and the entropy of vibrations are left out.", "The remaining notes are on the crystal's structure and ground state.", "r²SCAN puts the magnetic metals Cr, Fe and Co too low in energy beside many of their compounds, so one that has been made can seem unstable, most of all where that element is among its competing phases.", "r²SCAN can give a metal moments that are too large, or that the real one lacks, and can choose the wrong order."], "structure": {"cell": {"a": 4.134, "b": 2.654, "c": 4.422}, "sites": [["Co", "2e", 0.25, 0, 0.1644], ["Ru", "2f", 0.25, 0.5, 0.6747]], "relaxed_in": "r²SCAN", "starting_structure": "an ordered model of a disordered alloy, made by putting other elements into a structure from the Materials Project or the Crystallography Open Database and relaxing it with the learned potential PET-OMat"}, "values": {"replaces": "Ru", "heat_of_solution_from_its_element_eV": 0.73, "chemical_potential_of_the_replaced_atom_for_that_heat_from_its_element_eV": 0.0, "heat_of_solution_at_saturation_eV": 1.68, "change_of_volume_Å3_per_solute_atom": 10.7}, "ground_state": {"method": "r²SCAN", "program": "dft", "energy_above_hull_meV_per_atom": 183, "magnetic_order": "antiferromagnetic"}, "notes_on_the_results": {"notes": ["Its heat of solution on Ru is 0.73 eV, counted from hcp Y (space group P6_3/mmc, ferromagnetic in r²SCAN, unlike the real metal; the moments lower it by about 40 meV per atom). That is for the growth of the host that favours the solute most, with a chemical potential, counted from the element at 0 K, of 0.00 eV for Ru, in equilibrium with elemental Co. It would be 1.60 eV on Co, in the growth that favours each. At saturation the heat on Ru is 1.68 eV, with chemical potentials, counted from the elements at 0 K, of −0.94 eV for Y and 0.00 eV for Ru, in equilibrium with elemental Co and solid YRu₂ from the Materials Project. The higher that is, the less dissolves. The host lies 183 meV per atom above its competing phases, which set the chemical potentials. Its own atoms' are on average that much higher, and one element's may be several times that, which would shift the heats.", "Relaxing moves the nearest atoms: 8 Co by 0.11 Å outwards on average; 4 Ru by 0.11 Å outwards on average. By the cell's stress and the host's bulk modulus, each atom of Y would swell the crystal by 10.7 Å³, or 88% of a mean atom's volume. For the fixed cell's strain, 0.07 eV has been taken off its energy there. For so large a misfit, larger cells changed the heats by up to 0.2 eV in our tests. The Y itself has next to no moment. The cell has a net moment of 1.26 μB."]}, "run_times": {"this_property": ["Choice of a supercell: 3 s on 16 vCPUs (AMD EPYC).", "r²SCAN single point, 3 runs (8 atoms, 1,728 k-points, spin-polarised): 17 to 21 s each on 16 vCPUs (AMD EPYC), summing to 58 s.", "r²SCAN single point, 2 runs (64 atoms, 6×6×6 k-mesh, spin-polarised): 5.8 min each on 32 vCPUs (AMD EPYC).", "r²SCAN relaxation in a fixed cell, 4 runs (64 atoms, 3×3×3 k-mesh, spin-polarised): from 2.4 min (4 steps) to 3.5 min (6 steps) on 16 vCPUs (AMD EPYC), summing to 12 min.", "Together these used 9.7 vCPU-hours.", "Its runs, timed or not, include those on the perfect crystal, but not any shared ones behind its elements' energies and its competing phases."]}}